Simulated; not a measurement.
{"material": "amorphous SiO₂/largely crystalline HfO₂ with an oxide layer of 50% Ta and 50% Y", "family": "dipole layers between amorphous silica and largely crystalline hafnia", "design": {"dopant": "Y", "codopant": "Ta", "share": 50}, "added_cations_1e14_per_cm2": {"Ta": 3.63, "Y": 3.63}, "method": "Learned potentials made this structure. NEP89 quenched the two films, and PET-MAD relaxed them, and then, with every mass set to 25 u, melted the middle of the stack at 5000 K, held it at 3200 K for 4.5 ps, cooled it to 1400 K in 9 ps and then to 100 K, and relaxed it. r²SCAN at 500 eV (PAW, Γ point, dipole correction) then relaxed it for up to 12 steps, towards 0.12 eV/Å. Atoms tagged 0 stayed where the potentials put them, and those tagged 2 moved as one body. The undoped stacks' and crystalline oxides' values were calculated beforehand in the DFT code, with the same PAW files. A threshold shift is the vacuum step of a blank, which is the same stack with a layer of HfO₂, less this stack's.", "check_against_measurements": "This method missed its check: for six elements, differences between mean shifts were 0.32 V off, where 0.25 was allowed and predicting no change gives 0.44. That supports a large change's direction, and not its size. The other quantities are unchecked. Measured with Y alone, in other stacks: −0.14 V for 0.1 nm of its oxide, and −0.22 V for 0.7 nm (Zheng et al., IEEE Transactions on Electron Devices, 2022).", "limits": "There is no silicon channel, gate metal or fixed charge, and the layer was put at the interface by hand. The potentials have no explicit long-range electrostatics. PET-MAD's energies favour large dipoles more than r²SCAN's do, so it probably exaggerates differences between layers. The slab's free faces can set its gap. The melt's height is fixed by an assumed volume for each oxide, which the added thickness mostly repeats.", "note": "This is one small glass. Its step scatters from glass to glass by 0.6 to 1.2 V, depending on the layer, so only the mean of many is a prediction. A state's shares are as the DFT code divides it among the atoms, and another division would give other shares.", "zero_of_the_shifts": "The blank only adds HfO₂ to HfO₂, which should shift nothing, yet its vacuum step lies 0.26 ± 0.05 V from that of the stack with no layer, for an unknown cause. So the zero of these shifts is unsure by about that much, and those from the blank were mostly more negative than the measured ones. This layer's mean shift is negative from the blank and positive from the stack with no layer, so the calculation doesn't show which way it moves a threshold.", "threshold_shift_of_all_cells_V": {"mean": -0.255, "standard_error": 0.076, "cells": 125, "mean_from_the_stack_with_no_layer": 0.014}, "r2SCAN": {"vacuum_step_hafnia_less_silica_eV": -2.0, "slab_gap_eV": 3.882, "highest_filled_state_shares": {"Si": 0.04, "O": 0.94, "Hf": 0.0, "Y": 0.02, "Ta": 0.0}, "lowest_empty_state_shares": {"Si": 0.0, "O": 0.36, "Hf": 0.09, "Y": 0.0, "Ta": 0.55}, "threshold_shift_V": 0.595, "largest_force_left_eV_per_angstrom": 0.166, "dopants": {"Ta": {"effective_coordination_number": 5.34, "oxygen_bond_angstrom": 1.953, "share_of_its_oxygens_on_Si": 0.19, "share_of_its_oxygens_on_Hf": 0.71}, "Y": {"effective_coordination_number": 5.02, "oxygen_bond_angstrom": 2.23, "share_of_its_oxygens_on_Si": 0.56, "share_of_its_oxygens_on_Hf": 0.44}}, "Si_O_Si_bridges": 42, "oxygens_on_one_Si": 12, "O_O_bonds": 0}, "structure_from_the_learned_potentials": {"cell_angstrom": [10.5, 10.5, 29.0], "elements": "Si O Si O O Si Si O Si O O O O Si O Si O O O O Si O Si O O Si Si Si O O O O Si O O Si O O O Si O O O Si O Si O O O O O O O Si Si O O O O O O O Si Si Si O Si O O Si O O O Hf O O O Hf Hf O Hf O O O O O O O O O O Hf O O O Hf O O O Hf O O O O O Hf O O O Hf O Hf O Hf Hf O Hf O O O O O Hf Hf O Hf Hf O O O Hf O Hf Hf O O Hf O O O Hf O Hf Hf O O Y Ta O Ta O O O O Y O Y O O Ta O O Ta O O O Y O", "tags": "000011000110111111111010000111101010110101001101010011001110000000001100122111212212122122211111112122112221221221221211122211112212211221222111111111111111111111111111", "positions_angstrom": [[4.75, 7.036, 8.428], [2.42, 5.132, 5.682], [0.911, 1.338, 5.947], [9.968, 1.146, 5.178], [8.44, 2.119, 11.65], [7.262, 5.603, 9.116], [4.015, 5.354, 6.06], [6.361, 6.863, 8.638], [9.177, 10.267, 5.611], [10.193, 8.378, 9.509], [4.539, 2.899, 11.002], [8.077, 5.046, 7.781], [1.811, 4.59, 12.828], [4.328, 1.288, 10.968], [6.187, 4.629, 9.914], [2.476, 0.749, 14.891], [2.491, 4.539, 10.243], [9.527, 7.624, 11.941], [4.663, 0.836, 9.421], [2.216, 8.542, 9.382], [1.306, 4.641, 9.134], [4.184, 5.686, 7.669], [3.043, 7.965, 10.663], [8.884, 2.545, 7.893], [4.571, 6.675, 5.272], [6.017, 2.934, 6.035], [1.333, 4.062, 6.276], [8.355, 0.928, 10.582], [2.18, 6.846, 11.504], [6.97, 6.996, 12.41], [3.814, 8.857, 11.721], [9.097, 10.41, 7.251], [8.369, 6.494, 11.818], [2.568, 8.235, 5.291], [2.806, 0.829, 11.2], [8.727, 3.839, 6.92], [0.689, 9.674, 11.599], [7.146, 1.092, 9.486], [7.56, 3.459, 5.83], [9.863, 8.923, 11.016], [10.188, 4.301, 6.283], [6.41, 4.069, 12.51], [1.618, 2.688, 5.441], [0.97, 7.788, 8.644], [1.105, 6.2, 8.731], [1.595, 0.381, 12.191], [4.386, 8.223, 7.368], [0.807, 1.721, 12.508], [6.209, 0.022, 7.287], [9.768, 0.954, 9.709], [0.701, 8.116, 7.109], [10.209, 9.089, 5.091], [0.005, 4.017, 9.791], [2.666, 5.304, 11.649], [6.171, 10.5, 5.657], [0.667, 1.459, 7.547], [8.318, 6.067, 10.242], [4.291, 5.299, 11.96], [4.211, 7.12, 9.908], [5.818, 1.536, 5.196], [7.659, 10.104, 5.081], [1.819, 3.884, 7.797], [4.148, 8.184, 5.745], [5.887, 1.155, 8.397], [1.2, 8.951, 5.805], [4.926, 4.071, 5.643], [9.696, 1.158, 8.137], [5.078, 9.391, 5.156], [8.879, 5.118, 12.644], [5.394, 4.233, 11.28], [1.77, 10.483, 5.817], [5.759, 2.565, 7.606], [4.126, 4.314, 19.76], [4.243, 2.498, 23.495], [0.243, 9.502, 21.906], [6.618, 4.292, 20.332], [9.001, 5.913, 18.295], [7.914, 7.725, 18.445], [6.909, 7.748, 22.392], [4.014, 9.106, 18.062], [4.246, 5.997, 23.493], [3.1, 0.749, 23.916], [8.986, 9.409, 18.259], [5.542, 7.747, 23.864], [8.793, 1.093, 16.566], [0.245, 6.0, 21.906], [5.494, 9.501, 21.908], [9.424, 3.41, 14.681], [0.29, 4.248, 23.861], [8.019, 2.498, 22.103], [8.022, 5.999, 22.101], [2.739, 4.436, 17.938], [9.457, 7.72, 20.006], [5.977, 9.712, 14.285], [3.524, 2.5, 18.198], [5.213, 5.978, 19.821], [9.244, 4.298, 20.252], [1.37, 0.763, 20.239], [8.35, 4.248, 23.914], [0.038, 5.983, 19.78], [5.491, 2.5, 21.907], [3.102, 7.749, 23.915], [4.601, 7.703, 15.206], [1.442, 7.69, 20.322], [0.24, 2.497, 21.903], [9.495, 2.497, 23.491], [3.099, 4.249, 23.919], [6.448, 9.877, 18.15], [5.541, 4.247, 23.864], [9.498, 9.497, 23.494], [6.542, 0.76, 20.266], [9.494, 5.997, 23.491], [0.293, 0.749, 23.863], [10.2, 2.466, 16.303], [1.658, 4.249, 22.39], [2.772, 9.499, 22.104], [2.597, 0.646, 18.24], [5.494, 5.998, 21.907], [9.294, 0.856, 19.809], [6.543, 5.636, 18.268], [1.324, 4.176, 19.946], [8.352, 0.75, 23.918], [4.245, 9.499, 23.493], [6.908, 0.748, 22.393], [5.49, 0.791, 16.086], [10.415, 9.546, 19.769], [7.915, 0.802, 18.278], [6.639, 7.769, 20.055], [2.769, 2.499, 22.105], [2.772, 5.997, 22.104], [5.114, 2.468, 19.714], [5.542, 0.75, 23.865], [1.658, 0.748, 22.389], [5.303, 9.581, 19.803], [4.045, 0.658, 19.769], [8.02, 9.499, 22.11], [1.66, 7.748, 22.39], [9.266, 3.089, 18.115], [8.351, 7.746, 23.918], [0.292, 7.75, 23.862], [6.907, 4.248, 22.39], [7.045, 5.042, 15.152], [5.348, 9.283, 16.33], [0.125, 2.455, 19.747], [4.039, 7.753, 20.197], [1.271, 1.787, 15.195], [10.249, 3.362, 11.763], [7.753, 3.987, 13.872], [6.969, 2.248, 14.291], [5.566, 1.079, 14.192], [3.69, 1.822, 14.391], [1.498, 6.271, 18.292], [5.244, 0.817, 12.259], [2.196, 10.293, 13.638], [2.367, 3.728, 14.741], [6.748, 7.836, 16.774], [5.254, 8.038, 13.047], [0.891, 1.682, 17.972], [2.914, 0.046, 16.265], [2.682, 7.756, 18.81], [3.961, 6.332, 18.117], [6.729, 2.661, 18.418], [7.93, 4.292, 18.863], [1.223, 4.0, 16.652], [8.516, 9.88, 11.136], [1.473, 9.292, 18.415], [5.448, 6.006, 16.259], [3.765, 4.56, 16.181]]}, "structure_after_r2SCAN": {"cell_angstrom": [10.5, 10.5, 29.0], "elements": "Si O Si O O Si Si O Si O O O O Si O Si O O O O Si O Si O O Si Si Si O O O O Si O O Si O O O Si O O O Si O Si O O O O O O O Si Si O O O O O O O Si Si Si O Si O O Si O O O Hf O O O Hf Hf O Hf O O O O O O O O O O Hf O O O Hf O O O Hf O O O O O Hf O O O Hf O Hf O Hf Hf O Hf O O O O O Hf Hf O Hf Hf O O O Hf O Hf Hf O O Hf O O O Hf O Hf Hf O O Y Ta O Ta O O O O Y O Y O O Ta O O Ta O O O Y O", "tags": "000011000110111111111010000111101010110101001101010011001110000000001100122111212212122122211111112122112221221221221211122211112212211221222111111111111111111111111111", "positions_angstrom": [[4.75, 7.036, 8.428], [2.42, 5.132, 5.682], [0.911, 1.338, 5.947], [9.968, 1.146, 5.178], [8.463, 2.029, 11.716], [7.236, 5.573, 9.09], [4.015, 5.354, 6.06], [6.361, 6.863, 8.638], [9.177, 10.267, 5.611], [10.169, 8.326, 9.506], [4.397, 2.811, 10.873], [8.077, 5.046, 7.781], [1.744, 4.514, 12.682], [4.264, 1.179, 10.854], [6.135, 4.582, 9.853], [2.533, 0.23, 14.739], [2.55, 4.627, 10.167], [9.452, 7.533, 11.926], [4.633, 0.746, 9.329], [2.198, 8.555, 9.38], [1.324, 4.658, 9.111], [4.184, 5.686, 7.669], [3.072, 7.995, 10.612], [8.884, 2.545, 7.893], [4.571, 6.675, 5.272], [6.017, 2.934, 6.035], [1.333, 4.062, 6.276], [8.311, 0.883, 10.584], [2.32, 6.884, 11.597], [6.939, 6.727, 12.408], [3.93, 8.909, 11.554], [9.097, 10.41, 7.251], [8.36, 6.31, 11.811], [2.568, 8.235, 5.291], [2.736, 0.694, 11.016], [8.727, 3.839, 6.92], [0.511, 9.72, 11.56], [7.104, 1.146, 9.526], [7.56, 3.459, 5.83], [9.757, 8.843, 10.994], [10.188, 4.301, 6.283], [6.335, 3.765, 12.373], [1.618, 2.688, 5.441], [0.97, 7.788, 8.644], [1.104, 6.209, 8.726], [1.608, 0.271, 12.098], [4.386, 8.223, 7.368], [1.095, 1.72, 12.597], [6.209, 0.022, 7.287], [9.728, 0.975, 9.725], [0.701, 8.116, 7.109], [10.209, 9.089, 5.091], [0.052, 4.016, 9.798], [2.665, 5.29, 11.614], [6.171, 10.5, 5.657], [0.667, 1.459, 7.547], [8.302, 5.982, 10.218], [4.299, 5.193, 11.942], [4.187, 7.052, 9.902], [5.818, 1.536, 5.196], [7.659, 10.104, 5.081], [1.819, 3.884, 7.797], [4.148, 8.184, 5.745], [5.887, 1.155, 8.397], [1.2, 8.951, 5.805], [4.926, 4.071, 5.643], [9.696, 1.158, 8.137], [5.078, 9.391, 5.156], [8.856, 4.89, 12.544], [5.331, 4.087, 11.169], [1.77, 10.483, 5.817], [5.759, 2.565, 7.606], [3.782, 3.704, 19.36], [3.837, 1.891, 23.085], [-0.164, 8.895, 21.496], [6.256, 3.669, 19.907], [8.679, 5.346, 17.922], [7.592, 7.191, 18.064], [6.503, 7.141, 21.982], [3.808, 8.394, 17.736], [3.839, 5.39, 23.084], [2.694, 0.142, 23.506], [8.75, 8.794, 17.728], [5.136, 7.14, 23.454], [8.705, 0.494, 16.099], [-0.161, 5.393, 21.496], [5.087, 8.894, 21.498], [9.549, 2.927, 14.25], [-0.116, 3.641, 23.451], [7.613, 1.891, 21.693], [7.615, 5.391, 21.691], [2.523, 3.866, 17.529], [9.096, 7.176, 19.592], [5.585, 9.242, 13.992], [3.312, 1.894, 17.768], [4.878, 5.367, 19.414], [8.864, 3.678, 19.856], [0.979, 0.154, 19.844], [7.943, 3.641, 23.504], [-0.302, 5.4, 19.368], [5.084, 1.892, 21.498], [2.695, 7.142, 23.506], [4.375, 7.104, 14.864], [1.054, 7.118, 19.899], [-0.166, 1.89, 21.494], [9.088, 1.89, 23.081], [2.692, 3.642, 23.509], [6.263, 9.035, 17.884], [5.134, 3.64, 23.454], [9.091, 8.89, 23.084], [6.137, 0.161, 19.853], [9.088, 5.39, 23.081], [-0.113, 0.142, 23.453], [10.058, 1.915, 15.958], [1.252, 3.641, 21.98], [2.365, 8.892, 21.694], [2.294, 0.105, 17.914], [5.087, 5.391, 21.497], [8.905, 0.292, 19.235], [6.215, 5.034, 17.865], [0.938, 3.597, 19.63], [7.945, 0.143, 23.509], [3.839, 8.892, 23.083], [6.502, 0.141, 21.983], [5.838, 0.14, 15.984], [10.074, 8.99, 19.298], [7.54, 0.161, 17.602], [6.269, 7.119, 19.7], [2.362, 1.892, 21.696], [2.366, 5.39, 21.694], [4.832, 1.856, 19.3], [5.135, 0.143, 23.456], [1.251, 0.141, 21.979], [4.97, 8.943, 19.437], [3.686, 0.04, 19.387], [7.614, 8.892, 21.7], [1.253, 7.141, 21.98], [9.014, 2.621, 17.622], [7.944, 7.138, 23.508], [-0.114, 7.143, 23.452], [6.501, 3.641, 21.98], [7.054, 4.307, 15.018], [5.122, 8.653, 16.028], [-0.29, 1.893, 19.363], [3.646, 7.107, 19.87], [1.268, 1.118, 15.147], [10.328, 3.256, 11.711], [7.773, 3.445, 13.592], [7.026, 1.706, 14.067], [5.539, 0.627, 14.043], [3.733, 1.354, 14.383], [1.211, 5.643, 17.935], [5.211, 0.752, 12.129], [2.241, 9.946, 13.385], [2.111, 3.164, 14.372], [6.532, 7.186, 16.306], [5.022, 7.493, 12.768], [0.648, 1.22, 17.669], [3.043, -0.608, 16.001], [2.371, 7.148, 18.434], [3.67, 5.74, 17.713], [6.48, 2.051, 18.007], [7.61, 3.704, 18.426], [1.02, 3.475, 16.255], [8.419, 9.812, 11.06], [1.22, 8.731, 17.998], [5.283, 5.362, 15.821], [3.564, 3.959, 15.798]]}, "run_times": ["melt and quench of 2 cells with the learned potential PET-MAD, 64 runs (168 atoms): 2,266 to 6,217 s each on 4 vCPUs (AMD EPYC, Intel Xeon).", "r²SCAN relaxation, 128 runs (168 atoms): 132 to 744 s each on 16 vCPUs (AMD EPYC, Intel Xeon).", "HSE06 single point, 4 runs (168 atoms): 416 to 631 s each on 16 vCPUs (AMD EPYC)."]}